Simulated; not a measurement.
{"formula": "Cd2GeSiAs4", "space_group": "I-4", "property": "lattice thermal conductivity", "of": {"temperature_K": 300}, "method": {"name": "the phonons' Boltzmann equation with three-phonon, four-phonon and isotope scattering, and wave-like tunnelling between branches, on forces from r²SCAN+rVV10", "program": "The DFT code, phono3py 4.13 and FourPhonon 1.3, with our own scripts for the force constants", "known_error": "In our test of r²SCAN near 300 K on 44 crystals that are bonded in three dimensions, it lay typically 13% above single crystals' measured values and 50% above polycrystals', and one in ten was off by a factor of 2."}, "notes": ["Ge and Si are ordered here on sites with like surroundings, over which a real sample may mix them at random. The conductivity is the ordered model's. Scattering by disorder is left out, so the disordered alloy's may be several times lower, above all where it mixes unlike masses.", "The conductivity is a mean over directions, for the perfect lattice as it is at 0 K, whether or not that survives to this temperature.", "The force constants were fitted to the forces in 178 randomly displaced supercells, with Born charges found by perturbation theory with r²SCAN.", "The strongest bonds set the cubic forces' share, which says little of a loosely held atom.", "The carriers' medians are weighted by the heat that each mode carries, and that of the free path needn't be the product of the other two. These medians follow whichever modes still carry the heat, so more scattering can raise them.", "Branches are counted from the lowest at each wavevector.", "The phonons' mesh has 1,210 wavevectors, and a listed mode's share of the heat is that of all its equivalent wavevectors together. The modes nearest Γ also stand for the longer waves that the mesh misses, so their shares, and those of the lowest frequencies, depend on the mesh.", "Tunnelling between branches is in the conductivity, and is left out of the shares of the heat and of the medians.", "The grains' walls are taken to scatter every phonon. The values by axis within one grain have the bulk crystal's tunnelling.", "An element's sites are numbered in the order in which the structure lists them.", "Wavevectors q are in the reciprocal axes of the conventional cell."], "caution": "The crystal's structure or ground state is in some doubt; see the notes after the results.", "structure": {"cell": {"a": 5.927, "c": 11.061}, "sites": [["Cd", "2a", 0, 0, 0], ["Cd", "2c", 0, 0.5, 0.25], ["Ge", "2b", 0, 0, 0.5], ["Si", "2d", 0, 0.5, 0.75], ["As", "8g", 0.2158, 0.2557, 0.6278]], "relaxed_in": "r²SCAN+rVV10", "starting_structure": "a calculated one from the Open Quantum Materials Database"}, "values": {"conductivity_W_per_m_K": 6.9, "conductivity_by_axis_W_per_m_K": {"a": 7.1, "b": 7.1, "c": 6.4}, "isotopically_pure_conductivity_W_per_m_K": 6.9, "conductivity_in_100_nm_grains_W_per_m_K": 2.8, "conductivity_by_axis_within_one_100_nm_grain_W_per_m_K": {"a": 3.0, "b": 3.0, "c": 2.4}, "frequency_below_which_heat_is_carried_in_100_nm_grains_cm-1": {"50%": 51, "90%": 123}, "percent_of_heat_by_the_lowest_three_branches_in_100_nm_grains": 51, "lattice_thermal_diffusivity_mm2_per_s": 4.3, "isochoric_heat_capacity_MJ_per_m3_K": 1.58, "heat_carriers": {"median_free_path_nm": 210, "median_speed_km_per_s": 2.2, "median_lifetime_ps": 88, "percent_of_heat_capacity_that_carries_half_the_heat": 0.38}, "frequency_below_which_heat_is_carried_cm-1": {"50%": 30, "90%": 81}, "percent_of_heat_by_frequency_cm-1": {"0 to 20": 21, "20 to 40": 49, "40 to 60": 13, "60 to 80": 8, "80 to 100": 3, "100 to 120": 3, "over 120": 4}, "percent_of_heat_by_branch": {"1": 30, "2": 27, "3": 20, "4": 3, "5": 7, "6": 3, "7 to 24": 10}, "modes_that_carry_the_most_heat": [{"branch": 3, "at": "q = (1/11, 0, 0)", "equivalent_wavevectors": 4, "frequency_cm-1": 22, "speed_km_per_s": 4.3, "lifetime_ps": 180, "percent_of_heat": 5.8}, {"branch": 2, "at": "q = (1/11, 0, 0)", "equivalent_wavevectors": 4, "frequency_cm-1": 14, "speed_km_per_s": 2.7, "lifetime_ps": 410, "percent_of_heat": 5.3}, {"branch": 3, "at": "q = (1/11, 0, 1/5)", "equivalent_wavevectors": 8, "frequency_cm-1": 35, "speed_km_per_s": 4.1, "lifetime_ps": 84, "percent_of_heat": 4.9}, {"branch": 3, "at": "q = (0, 0, 1/5)", "equivalent_wavevectors": 2, "frequency_cm-1": 24, "speed_km_per_s": 3.9, "lifetime_ps": 260, "percent_of_heat": 4.3}, {"branch": 1, "at": "q = (1/11, 0, 1/5)", "equivalent_wavevectors": 8, "frequency_cm-1": 15, "speed_km_per_s": 1.8, "lifetime_ps": 340, "percent_of_heat": 3.9}, {"branch": 1, "at": "q = (1/11, 0, 0)", "equivalent_wavevectors": 4, "frequency_cm-1": 13, "speed_km_per_s": 2.5, "lifetime_ps": 330, "percent_of_heat": 3.7}, {"branch": 3, "at": "q = (1/11, 1/11, 0)", "equivalent_wavevectors": 4, "frequency_cm-1": 33, "speed_km_per_s": 4.3, "lifetime_ps": 90, "percent_of_heat": 2.6}, {"branch": 1, "at": "q = (1/11, 1/11, 0)", "equivalent_wavevectors": 4, "frequency_cm-1": 15, "speed_km_per_s": 2.0, "lifetime_ps": 400, "percent_of_heat": 2.5}], "heat_capacity_weighted_anharmonic_linewidth_percent_of_frequency": 1.2, "cubic_forces_at_classical_thermal_displacements_percent_of_harmonic": 18, "four_phonon_percent_of_heat_carrying_phonons_scattering": 15, "tunnelling_percent_of_conductivity": 1}, "ground_state": {"method": "r²SCAN+rVV10", "program": "dft", "energy_above_hull_meV_per_atom": 0, "magnetic_order": "none"}, "notes_on_the_results": {"notes": ["The conductivity would be 19% higher without four-phonon scattering, and 1% lower in the relaxation-time approximation.", "Our own correction for the longest sound waves, which phono3py's mesh samples poorly, gives 17% of the conductivity.", "By the fitted force constants, the lowest optical mode at Γ is 46 cm⁻¹, moving the atoms mostly perpendicular to c, with 62% of its kinetic energy on Cd (33% on Cd2 and 29% on Cd1) and 34% on As; and the lowest mode of the waves that double the cell, at the zone-boundary point q = (0, 0, 1), is 40 cm⁻¹, moving the atoms mostly perpendicular to c, with 67% of its kinetic energy on Cd (37% on Cd2 and 30% on Cd1) and 33% on As.", "A separate calculation of its harmonic spectrum, by frozen waves, found no imaginary mode at its own wavevectors.", "The remaining notes are on the crystal's structure and ground state.", "At its size, the gap in r²SCAN+rVV10 is typically 20 to 40% too narrow, by our tests, and can be under half the real one."]}, "run_times": {"this_property": ["Drawing of randomly displaced supercells: 2 s on 4 vCPUs (AMD EPYC).", "r²SCAN+rVV10 single point, 144 runs: from 8 s (32 atoms, 2×2×2 k-mesh) to 23 s (40 atoms, 12 k-points) on 16 vCPUs (AMD EPYC), summing to 33 min.", "r²SCAN+rVV10 single point, 38 runs (24 atoms): from 16 s (9 k-points) to 27 s (12 k-points) on 4 vCPUs (AMD EPYC), summing to 14 min.", "r²SCAN DFPT permittivity and Born charges with their ground state (8 atoms, 200 k-points, further k-points of its own for the field's response): 1.8 min on 16 vCPUs (AMD EPYC).", "phono3py and FourPhonon, phonon Boltzmann transport with three-phonon scattering and randomly sampled four-phonon processes, after a fit of force constants to given forces (8 atoms, 1,210 three-phonon q-points): 2.4 min on 16 vCPUs (AMD EPYC).", "Together these used 11 vCPU-hours."]}}